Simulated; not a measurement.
{"series": "Planar faults in hcp Sc", "what_changes": "the fault or slip", "about": "These values are gathered from the members' own records, and the series may have further members that aren't given here. A pair of members is compared in the methods that have both. The methods disagree on it if two put it in opposite orders, each by more than any stated margin, and it's otherwise too close to tell if one is within that margin. Signs are counted likewise. A percentage is null where the mean size is within the margin. Agreement between methods doesn't show that they're right.", "quantities": [{"quantity": "the fault's energy, in mJ/m²", "methods_and_checks": [{"for": ["I1 stacking fault on (0 0 0 1)", "I2 stacking fault on (0 0 0 1)", "I3 (T2) stacking fault on (0 0 0 1)", "extrinsic stacking fault on (0 0 0 1)", "inclusion of four cubically stacked layers on (0 0 0 1)"], "about": "r²SCAN relaxed a member in the DFT code, with plane waves and PAW, and any other functional is a single point on that structure, scaled to its own volume but for HSE06 and TASK. Against measured intrinsic faults in eight fcc metals, three of them from compilations, the median error was 7% (11 mJ/m²) in r²SCAN, 9% in PBEsol and 21% in RPBE. Other stackings weren't checked, nor any hcp metal but Co."}, {"for": ["coherent twin boundary on (1 0 -1 1)", "coherent twin boundary on (1 0 -1 2)"], "about": "r²SCAN relaxed a member in the DFT code, with plane waves and PAW, and any other functional is a single point on that structure, scaled to its own volume but for HSE06 and TASK. Boundaries of this sort haven't been checked against measurements."}], "members": [{"member": "I1 stacking fault on (0 0 0 1)", "r2SCAN": 90.8, "PBEsol": 77.9, "RPBE": 78.1, "LDA": 64.8}, {"member": "I2 stacking fault on (0 0 0 1)", "r2SCAN": 193.0, "PBEsol": 168.0, "RPBE": 165.0, "LDA": 148.0}, {"member": "I3 (T2) stacking fault on (0 0 0 1)", "r2SCAN": 183.0, "PBEsol": 158.0, "RPBE": 158.0, "LDA": 135.0}, {"member": "coherent twin boundary on (1 0 -1 1)", "r2SCAN": 88.1, "PBEsol": 89.0, "RPBE": 94.3, "LDA": 78.6}, {"member": "coherent twin boundary on (1 0 -1 2)", "r2SCAN": 148.0, "PBEsol": 172.0, "RPBE": 164.0, "LDA": 169.0}, {"member": "extrinsic stacking fault on (0 0 0 1)", "r2SCAN": 299.0, "PBEsol": 262.0, "RPBE": 255.0, "LDA": 235.0}, {"member": "inclusion of four cubically stacked layers on (0 0 0 1)", "r2SCAN": 403.0, "PBEsol": 353.0, "RPBE": 343.0, "LDA": 318.0}], "agreement": {"margin": 2.0, "all methods": {"on_each_member's_sign": {"agree": 7, "disagree": 0}, "on_each_pair's_order": {"agree": 18, "disagree": 3}}, "PBEsol against r2SCAN": {"on_each_member's_sign": {"agree": 7, "disagree": 0}, "on_each_pair's_order": {"agree": 18, "disagree": 3}, "mean_difference": -17.9, "mean_absolute_difference_as_percent_of_the_mean_size": 12.4, "mean_absolute_difference_in_changes_between_members_as_percent_of_their_mean_size": 22.0}, "RPBE against r2SCAN": {"on_each_member's_sign": {"agree": 7, "disagree": 0}, "on_each_pair's_order": {"agree": 18, "disagree": 2, "too_close_to_tell": 1}, "mean_difference": -21.1, "mean_absolute_difference_as_percent_of_the_mean_size": 13.7, "mean_absolute_difference_in_changes_between_members_as_percent_of_their_mean_size": 24.4}, "LDA against r2SCAN": {"on_each_member's_sign": {"agree": 7, "disagree": 0}, "on_each_pair's_order": {"agree": 18, "disagree": 3}, "mean_difference": -36.6, "mean_absolute_difference_as_percent_of_the_mean_size": 21.2, "mean_absolute_difference_in_changes_between_members_as_percent_of_their_mean_size": 31.9}}}]}